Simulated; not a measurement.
{"formula": "KCoMn2Br8", "space_group": "P2/m", "property": "magnetic ground state among collinear orders", "method": {"name": "r²SCAN+U+rVV10 (U = 2.3 eV on Co and 1.7 eV on Mn)", "program": "dft", "known_error": "On oxides and halides with a U in our tests, it told rightly whether a magnet has a net moment or is an antiferromagnet in 158 of 184, missed measured ordered moments by 0.3 μB on average, and gave an order to 10 of 11 that really have none. Its competing phases and elements may have used any of our builds. Put on one zero, their energies agreed within 0.13 meV per atom in nine of ten, but about one magnetic run in fifty ended in another state."}, "notes": ["The moments are spins alone, and a site's is that within a sphere whose radius is about 0.4 of its atom's shortest bond.", "A label such as Br2 counts that element's sites, in the structure's order.", "The polarisation is averaged over about 0.1 eV."], "caution": "Some of these results are doubtful; see the notes after them.", "structure": {"cell": {"a": 6.766, "b": 8.176, "c": 6.336, "beta": 108.09}, "sites": [["K", "1a", 0, 0, 0], ["Co", "1b", 0, 0.5, 0], ["Mn", "2j", 0.5, 0.2518, 0], ["Br", "2m", 0.3132, 0, 0.7335], ["Br", "2n", 0.2489, 0.5, 0.7558], ["Br", "4o", 0.2609, 0.2861, 0.2403]], "relaxed_in": "r²SCAN+U+rVV10 (U = 2.3 eV on Co and 1.7 eV on Mn)", "starting_structure": "a calculated one from the Alexandria database"}, "values": {"magnetic_order": "ferrimagnetic", "kind_of_order_is_decided_in_this_method": false, "net_moment_μB_per_formula_unit": 6.0, "magnetisation_T": 0.21, "site_moments_μB": {"Co": -2.66, "Mn": 4.36, "Br2": -0.07, "Br3": -0.09}, "spin_polarisation_at_fermi_level_percent": 100, "whole_band_gap_of_the_insulating_spin_eV": 3.62, "list_of_orders": [{"order": "the ground state's order (spins opposed in all of the Co–Mn pairs at 3.93 Å, none of the Mn–Mn pairs at 4.06 Å and none at 4.12 Å)", "energy_meV_per_magnetic_atom": -2.8}, {"order": "parallel spins", "energy_meV_per_magnetic_atom": 0}, {"order": "spins opposed in half of the Co–Mn pairs at 3.93 Å, none of the Mn–Mn pairs at 4.06 Å and none at 4.12 Å", "energy_meV_per_magnetic_atom": 5.5}]}, "ground_state": {"method": "r²SCAN+U+rVV10", "program": "dft", "energy_above_hull_meV_per_atom": 94}, "notes_on_the_results": {"notes": ["By their coarse meshes of k-points, the list's energies can be several meV off.", "The magnetic order is undecided, since the lowest states are too close to rank with confidence. One of them has a net moment of 12.0 μB per formula unit, and the values are for another. Spins are opposed in all of the Co–Mn pairs at 3.94 Å and in none of the Mn–Mn pairs at 4.06 Å.", "This is the lowest state found from 23 collinear starts. The list's distances and energies, per Co or Mn atom, are from rougher runs with fewer k-points, on the structure relaxed from parallel spins. With the two compared states relaxed and with the full k-points, this state lies 3.4 meV per Co or Mn atom below parallel spins. The list leaves out further states, from +6.3 up.", "The electrons with a U may settle in several states, and this is the lowest that a search found in this cell.", "The ground state's Fermi level lies about 0.3 eV below a gap of about 2.2 eV, with 1 hole between them for every 12 atoms. It is a half-metal, with its gap in the minority spin.", "The crystal comes out as a metal with its U, which suits insulators: a U favours moments, and an order of charges or orbitals that would open a gap can be missed."]}}